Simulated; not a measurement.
{"formula": "BaSrGeO4", "space_group": "P2_12_12_1", "property": "Seebeck coefficient against doping and temperature", "of": {"carriers": "electrons"}, "method": {"name": "Boltzmann equation at a constant relaxation time, on HSE06's bands with spin–orbit coupling, as our own script fitted them to its levels and r²SCAN's", "program": "The DFT code and BoltzTraP2 26.3.1", "known_error": "In our only tests with gaps over 1 eV in r²SCAN, on three oxides and TiCoSb, whose gaps reach 2.2 eV, it fell short of all 14 measured coefficients, typically by a third. Our checks add no k-points between the lines that a note describes, so a value can occasionally be off by several times what they show, above all where many bands cross near an edge, as in a supercell."}, "notes": ["Each mass is that of one parabolic band with as many electrons and the same conductivity or Seebeck coefficient.", "The values without an axis are for grains of all orientations side by side.", "While one sign of carrier conducts, the coefficient depends on how the relaxation time changes with energy, and not on its length. The second set of values has scattering in proportion to the density of states, which in doped crystals missed measurements by more, nearly always falling short, and sometimes had the wrong sign.", "The highest power factor is sought among the dopings of 10¹⁷ to 10²¹ per cm³ that give the coefficient the carriers' own sign, and leave the Fermi level within 0.5 eV of the gap.", "Doping only moves the Fermi level in the static crystal's bands, which is crude at 10²¹ per cm³. Phonon drag and polarons are left out, and whether the crystal can be so doped or so heated isn't calculated.", "The remaining notes are on the crystal's structure and ground state.", "The gap in r²SCAN is typically 20 to 30% too narrow, by our tests."], "values": {"net_doping_per_cm3": [1e+18, 1e+19, 1e+20, 1e+21], "seebeck_coefficient_microvolt_per_K": {"300 K": [-374, -186, -55, null], "600 K": [-464, -269, -103, null], "900 K": [-517, -321, -142, null]}, "seebeck_coefficient_with_scattering_by_density_of_states_microvolt_per_K": {"300 K": [-330, -147, -33, null], "600 K": [-416, -223, -67, null], "900 K": [-466, -271, -98, null]}, "seebeck_coefficient_by_axis_microvolt_per_K": {"a": {"300 K": [-374, -186, -55, null], "600 K": [-464, -269, -103, null], "900 K": [-517, -321, -142, null]}, "b": {"300 K": [-374, -186, -55, null], "600 K": [-463, -269, -103, null], "900 K": [-517, -320, -142, null]}, "c": {"300 K": [-374, null, -55, null], "600 K": [-464, -269, -103, null], "900 K": [-517, -321, -142, null]}}, "conductivity_over_relaxation_time_1e18_per_ohm_m_s": {"300 K": [0.07, 0.7, 6.5, null], "600 K": [0.068, 0.68, 6.4, null], "900 K": [0.066, 0.65, 6.2, null]}, "conductivity_over_relaxation_time_by_axis_1e18_per_ohm_m_s": {"a": {"300 K": [0.069, 0.69, 6.4, null], "600 K": [0.067, 0.67, 6.3, null], "900 K": [0.065, 0.64, 6.1, null]}, "b": {"300 K": [0.071, 0.71, 6.6, null], "600 K": [0.069, 0.68, 6.5, null], "900 K": [0.066, 0.66, 6.3, null]}, "c": {"300 K": [0.07, null, 6.6, null], "600 K": [0.068, 0.68, 6.5, null], "900 K": [0.066, 0.66, 6.3, null]}}, "fermi_level_above_the_conduction_band_bottom_eV": {"300 K": [-0.04, 0.03, 0.19, null], "600 K": [-0.15, -0.02, 0.18, null], "900 K": [-0.27, -0.09, 0.16, null]}, "conductivity_mass_in_electron_masses": {"300 K": [0.4, 0.4, 0.43, null], "600 K": [0.41, 0.42, 0.44, null], "900 K": [0.43, 0.43, 0.45, null]}, "seebeck_mass_in_electron_masses": {"300 K": [0.39, 0.39, 0.4, null], "600 K": [0.4, 0.4, 0.4, null], "900 K": [0.4, 0.4, 0.41, null]}, "highest_power_factor_over_relaxation_time_1e10_W_per_m_K2_s": {"300 K": 2.6, "600 K": 7.1, "900 K": 13}, "doping_at_that_power_factor_per_cm3": {"300 K": 2e+19, "600 K": 6e+19, "900 K": 1e+20}, "seebeck_coefficient_at_that_power_factor_microvolt_per_K": {"300 K": -132, "600 K": -136, "900 K": -137}, "gap_of_these_bands_eV": 5.82}, "structure": {"cell": {"a": 5.917, "b": 7.406, "c": 10.024}, "sites": [["Ba", "4a", 0.0153, 0.0851, 0.419], ["Sr", "4a", 0.018, 0.2475, 0.7995], ["Ge", "4a", 0.0163, 0.5301, 0.4166], ["O", "4a", 0.0049, 0.4154, 0.5713], ["O", "4a", 0.0954, 0.7538, 0.4447], ["O", "4a", 0.2385, 0.4377, 0.3217], ["O", "4a", 0.2376, 0.9879, 0.169]], "relaxed_in": "r²SCAN", "starting_structure": "a guess, made by putting other elements into another crystal's structure, and relaxing or resizing it with learned potentials"}, "ground_state": {"method": "r²SCAN", "program": "dft", "energy_above_hull_meV_per_atom": 0, "magnetic_order": "none"}, "notes_on_the_results": {"notes": ["The bands are r²SCAN's, corrected by a fit to HSE06's own levels at 36 k-points. Near the edges the fit misses a point that is left out of it by about 3 meV, on average.", "The bands have a gap of 5.82 eV, against a gap of 4.84 eV in r²SCAN with spin–orbit coupling.", "Within 0.3 eV of their bottom, the conduction bands have minima at Γ (one valley).", "The sums count the calculated bands' states within 1.2 eV of the band edges, with BoltzTraP2's limit on the Fermi function's argument (fd._FD_XMAX) set to 60. For the second set, our script finds the mean squared velocity at each energy in bins of 0.005 meV, on up to eight randomly shifted k-meshes.", "BoltzTraP2 interpolated the bands from 261 k-points that symmetry leaves distinct, and misses further points near the edges by about 1 meV. The crystal's lattice planes lie up to 10.0 Å apart, so each k-point near a band edge was put on a line of 12 across the zone, at right angles to those planes. As a check, the sums were repeated with lines of half as many, and with a Fourier series that is smoother from one line to the next, each time with other random shifts. That changes the given tables of Seebeck coefficients and conductivities by 5% or less, with a coefficient's size taken as at least 86 μV/K and at most 500. Any that it changes by over 5%, or doesn't give, is null, as is an axis's coefficient wherever its conductivity is. So is any mass or power factor that rests on one, or itself changes by over 10%, or whose best doping isn't settled.", "A Seebeck coefficient is also null where the Fermi level would lie over 0.5 eV beyond the gap, which wasn't calculated."]}, "run_times": {"this_property": ["r²SCAN+SOC single point with band energies, 5 runs (28 atoms, 24 k-points): from 40 s (bands at 6 k-points) to 97 s (bands at 25 k-points) on 16 vCPUs, summing to 4.7 min.", "Gaussian-process model of a hybrid's correction to the bands, 3 runs: 1 to 2 s each on 4 vCPUs (Intel Xeon), summing to 4 s.", "HSE06+SOC single point with band energies, 5 runs (28 atoms, 12 k-points, bands at 6 k-points, light settings): 3.6 to 5.1 min each on 32 vCPUs (Intel Xeon), summing to 23 min.", "r²SCAN+SOC single point with band energies, 3 runs (28 atoms, 24 k-points, bands at 57 k-points): 2.5 to 4.4 min each on 16 vCPUs (Intel Xeon), summing to 9.9 min.", "BoltzTraP2, band interpolation and Boltzmann transport, 3 runs (28 atoms, 60 bands): from 39 s (261 irreducible k-points) to 61 s (172 irreducible k-points) on 4 vCPUs (AMD EPYC), summing to 2.6 min.", "BoltzTraP2, band interpolation and search for valleys (28 atoms, 60 bands, 96 irreducible k-points): 4 s on 4 vCPUs (AMD EPYC).", "Together these used 16 vCPU-hours."]}}